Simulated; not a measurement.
{"formula": "PrFe4P12", "space_group": "Im-3", "property": "the thermal expansion, the Grüneisen parameter, and the volume and bulk modulus when warm", "method": {"name": "quasi-harmonic phonons, starting from the crystal as relaxed in r²SCAN", "program": "The DFT code; the learned potential PET-OMat", "settings": {"functional": "PBEsol", "axes": false}, "run_in": "PBEsol", "by_quantity": ["bulk modulus: PBEsol, Reuss's bound at 300 K, on the crystal relaxed again in that", "Grüneisen parameter, linear thermal expansion: PBEsol, quasi-harmonic to first order, at 300 K, on the crystal relaxed again in that", "heat capacity: PBEsol, quasi-harmonic to first order, at constant pressure, with the electrons' part, if any, at 300 K, on the crystal relaxed again in that", "mean linear thermal expansion: PBEsol, quasi-harmonic to first order, on the crystal relaxed again in that"], "in_general": "Phonons at a few wavevectors are calculated with the crystal pulled and pushed, after relaxing it in the chosen functional. Grüneisen's relation gives the expansion, at the volume of 0 K. Further anharmonicity and magnetic disorder are left out. For 50 simple crystals at 300 K, PBEsol and r²SCAN were typically 5–10% off measurement, and one time in ten a quarter off (Adachi, 2009; Corruccini and Gniewek, 1961; others). The DFT code gives the forces and stresses. Our own scripts take the compliance and the phonons by finite differences, and sum over the modes. Learned potentials, on structures that they relaxed, usually guide the choice of wavevectors and swelling.", "caveats": ["Learned potentials only chose its wavevectors and screened its stability.", "This first-order formula was chosen here over the full quasi-harmonic one because it matched measured expansions better, and this crystal may have been among those compared.", "Our PAW files hold the 4f electrons of Pr in the core, as those of a trivalent ion, so its 4f moments and levels are left out unless a method treats that shell by name."]}, "values": {"mean_linear_thermal_expansion_at_300_K_by_PBEsol_in_10⁻⁶/K": 7.0, "mean_linear_thermal_expansion_from_300_to_1000_K_by_PBEsol_in_10⁻⁶/K": 8.3, "mean_Grüneisen_parameter_at_300_K_by_PBEsol": 1.4, "thermal_pressure_coefficient_at_300_K_by_PBEsol_in_MPa/K": 3.57, "Reuss_bulk_modulus_at_300_K_by_PBEsol_in_GPa": "166.7 (and 172.6 at 0 K without vibrations)", "heat_capacity_at_constant_pressure_at_300_K_by_PBEsol_in_J/(K·mol_of_atoms)": 21.2, "volume_at_300_K_with_vibrations_by_PBEsol_in_Å³_per_atom": "13.75 (and 13.62 without them)", "mean_linear_thermal_expansion_at_300_K_in_the_full_quasi-harmonic_approximation_by_PBEsol_in_10⁻⁶/K": 7.3, "share_of_the_positive_part_of_the_expansion_at_300_K_that_modes_with_a_negative_Grüneisen_parameter_cancel_by_PBEsol_in_%": 0}, "structure": {"cell": {"a": 7.798}, "sites": [["Pr", "2a", 0, 0, 0], ["Fe", "8c", 0.25, 0.25, 0.25], ["P", "24g", 0, 0.1511, 0.3536]], "relaxed_in": "r²SCAN", "starting_structure": "a measured one from the Crystallography Open Database"}, "notes_on_the_results": {"notes": ["Thermal expansion, quasi-harmonic to first order, in the DFT code with PBEsol, after relaxing the crystal again in that method, to 13.62 Å³ per atom. The calculation is without spin, as the crystal had no moments in r²SCAN. The phonons are frozen waves at one special wavevector, in a supercell of 34 atoms, with the crystal pulled and pushed by up to 0.8%. The wavevectors were chosen by the learned potential PET-OMat, which gives 7.5 × 10⁻⁶/K for the mean coefficient, on a structure that the potential relaxed and DFT didn't. In our tests such a set typically missed a denser one's mean coefficient by 1%, and one time in ten by 4%.", "At 300 K the mean linear coefficient is 7.0 × 10⁻⁶/K. The mean coefficient is 2.3 at 100 K, 5.6 at 200 K, 7.7 at 400 K, 8.1 at 500 K, 8.5 at 700 K, 8.8 at 1000 K and 9.0 at 1300 K, and averages 8.3 from 300 to 1000 K. The modes and the stiffness are kept as at 0 K, so a real crystal's coefficient usually rises further when hot.", "At 300 K the coefficient is the mean Grüneisen parameter, 1.40, times the heat capacity, 2.55 J/(K cm³), over three times the bulk modulus, 168.9 GPa by Reuss's bound, all at the volume that zero-point motion gives at 0 K. The first two multiply to the thermal pressure coefficient, by which the pressure rises at fixed volume: 3.57 MPa/K. The full quasi-harmonic approximation, which lets the crystal soften as it swells and here, as a simplification, takes each frequency as a straight line in the strain, gives 7.3 × 10⁻⁶/K, which is no surer.", "The lowest third of the modes, at 192 cm⁻¹ on average and with 60% of their kinetic energy on P, have a Grüneisen parameter of 1.11, and add 2.0 × 10⁻⁶/K to the mean coefficient. For the middle third (318 cm⁻¹, 73% on P) those are 1.32 and 2.2, and for the highest (394 cm⁻¹, 78% on P) 1.81 and 2.7. In our test, a finer set of wavevectors typically moved such a parameter by under 0.1, but by up to 0.4, and a frequency by up to 6%. The electrons add 0.1 × 10⁻⁶/K to the mean coefficient. No mode at these wavevectors has a negative Grüneisen parameter.", "Zero-point motion changes the static crystal's volume by +0.58%, and warming to 300 K by a further +0.34%, which makes 13.75 Å³ per atom. That takes the bulk modulus from the static crystal's 172.6 GPa to 166.7. The heat capacity at 300 K is 21.0 J/(K·mol of atoms) at constant volume, and 21.2 at constant pressure. Of each, 0.2 is the electrons'.", "The calculated modes' frequencies follow, in cm⁻¹ at the volume of 0 K, with each one's Grüneisen parameter under an even pressure in brackets. At H: 3 × 96 (2.28), 3 × 160 (0.41), 3 × 187 (0.50), 3 × 224 (1.02), 3 × 249 (1.41), 255 (1.49), 3 × 260 (0.39), 2 × 289 (1.60), 3 × 302 (0.55), 2 × 321 (2.06), 3 × 340 (1.43), 3 × 343 (1.66), 3 × 359 (1.80), 2 × 362 (1.28), 366 (1.29), 3 × 374 (1.96), 3 × 389 (2.11), 410 (2.07), 3 × 414 (1.88), 2 × 434 (2.01), 444 (1.25).", "In DFT the crystal is stable at the wavevectors that were calculated, near the volume that zero-point motion gives it, and hasn't been tested elsewhere. The electrons are smeared by 0.25 eV, which can hide an instability that comes from states near the Fermi level. The crystal is stable throughout the zone in the learned potential PET-OMat, on a structure that the potential relaxed and DFT didn't. Left out are defects, melting and other changes of phase, and any anharmonicity beyond the modes' shift with strain."], "on_the_method": {"caveats": ["The wavevectors were chosen by the learned potential PET-OMat, which gives 7.5 × 10⁻⁶/K for the mean coefficient, on a structure that the potential relaxed and DFT didn't. In our tests such a set typically missed a denser one's mean coefficient by 1%, and one time in ten by 4%.", "For the middle third (318 cm⁻¹, 73% on P) those are 1.32 and 2.2, and for the highest (394 cm⁻¹, 78% on P) 1.81 and 2.7. In our test, a finer set of wavevectors typically moved such a parameter by under 0.1, but by up to 0.4, and a frequency by up to 6%."]}}, "run_times": {"this_calculation": ["PBEsol single point, 12 runs (17 atoms): from 9 s (32 k-points) to 28 s (6×6×6 k-mesh) on 4 vCPUs (Intel Xeon), summing to 4.0 min.", "PBEsol single point, 6 runs (34 atoms, 54 k-points): 13 to 33 s each on 16 vCPUs, summing to 2.4 min.", "PBEsol relaxation (17 atoms, 6×6×6 k-mesh, 5 steps): 8 s on 16 vCPUs (AMD EPYC).", "The learned potential PET-OMat, relaxation, and quasi-harmonic phonons in supercells (17-atom unit cell): 91 s on 4 vCPUs (AMD EPYC).", "Together these used 63 vCPU-minutes."]}}